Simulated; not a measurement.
{"formula": "Fr2Pt3Te4", "space_group": "Fmmm", "property": "band gap", "method": {"name": "HSE06, without phonons or spin–orbit coupling, but for the values that name the coupling", "program": "dft", "known_error": "In our tests on nine compounds of Pd, Pt or Ir without moments, none an oxide, fluoride or chloride, HSE06 missed the measured gap by 0.3 eV on average, either way."}, "notes": ["HSE06's band edges were sought on its k-mesh, at points where the ground state's bands lie at or near their edges, and where its own levels pointed to a narrower gap. So a place that symmetry doesn't fix is usually taken from those bands, and is only rough.", "The change that spin–orbit coupling makes to the gap is from HSE06 made self-consistent with it.", "Coordinates of k are in the reciprocal axes of the conventional cell.", "The remaining notes are on the crystal's structure and ground state.", "Nearly all the compounds of Fr from which the hull is built are copies of like elements' compounds, so a missing competing phase is likelier than usual."], "values": {"band_gap_eV": 1.68, "gap_type": "indirect", "valence_top_at": "near k = (0.69, 0, 0)", "conduction_bottom_at": "near k = (0.41, 0, 1)", "least_direct_gap_eV": 1.95, "least_direct_gap_at": "near k = (0.74, 0, 0)", "band_gap_with_spin_orbit_eV": 1.62, "least_direct_gap_with_spin_orbit_eV": 1.89}, "structure": {"cell": {"a": 6.99, "b": 12.182, "c": 14.314}, "sites": [["Fr", "8i", 0, 0, 0.3601], ["Pt", "4a", 0, 0, 0], ["Pt", "8e", 0.25, 0.25, 0], ["Te", "16m", 0, 0.1664, 0.1175]], "relaxed_in": "r²SCAN+rVV10", "starting_structure": "a guess, made by putting other elements into another crystal's structure, with its cell estimated from like compounds, by learned potentials and a fit to DFT's volumes"}, "ground_state": {"method": "r²SCAN+rVV10", "program": "dft", "energy_above_hull_meV_per_atom": 3, "band_gap_eV": 1.2, "band_gap_with_spin_orbit_eV": 1.16, "magnetic_order": "none"}, "run_times": {"this_property": ["HSE06 single point with band energies, 2 runs (9 atoms): 21 s (3×3×3 k-mesh, bands at 3 k-points) and 37 s (4×4×4 k-mesh, bands at 5 k-points) on 32 vCPUs (Intel Xeon).", "HSE06+SOC single point with band energies (9 atoms, 3×3×3 k-mesh, bands at 3 k-points): 6.2 min on 32 vCPUs (AMD EPYC).", "Together these used 3.8 vCPU-hours."]}}